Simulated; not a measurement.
{"formula": "Zr2CoNi3Si4", "space_group": "P-4m2", "property": "magnetic moments under pressure", "method": {"name": "r²SCAN, from cells of slightly less and more volume with the shape and atoms relaxed, at 0 K", "program": "dft", "known_error": "In our tests of r²SCAN on three strongly magnetic metals, the net moment's fall with pressure was within 12% of the measured one in two of them, but three times too small in YFe₂, and in 29 crystals whose d ln m/d ln V was 1 or more, another meta-GGA found no magnetic order in half, and typically differed by a factor of two in the rest."}, "notes": ["The remaining notes are on the crystal's structure and ground state.", "r²SCAN puts the magnetic metals Cr, Fe and Co too low in energy beside many of their compounds, so one that has been made can seem unstable, most of all where that element is among its competing phases.", "r²SCAN can give a metal moments that are too large, or that the real one lacks, and can choose the wrong order."], "structure": {"cell": {"a": 3.812, "c": 9.282}, "sites": [["Zr", "2g", 0, 0.5, 0.2499], ["Co", "1a", 0, 0, 0], ["Ni", "1b", 0.5, 0.5, 0], ["Ni", "2g", 0, 0.5, 0.6269], ["Si", "1c", 0.5, 0.5, 0.5], ["Si", "1d", 0, 0, 0.5], ["Si", "2g", 0, 0.5, 0.8666]], "relaxed_in": "r²SCAN", "starting_structure": "a calculated one from the Alexandria database"}, "values": {"log_moment_slope_with_log_volume": 2.3, "hydrostatic_bulk_modulus_GPa": 185}, "ground_state": {"method": "r²SCAN", "program": "dft", "energy_above_hull_meV_per_atom": 6, "magnetic_order": "antiferromagnetic"}, "notes_on_the_results": {"notes": ["With 2% less and more volume (steps of 0.02 in ln V), and the shape and atoms relaxed, in the same magnetic order, the pressure changes by +3.86 and −3.53 GPa, which is a bulk modulus of 185 GPa. Each 1% of volume changes a by 0.37% and c by 0.26%.", "The integral of the spin density's size, which is 0.15 μB per atom, changes by −4.63% when squeezed and by +4.57% when stretched, so d ln m/d ln V is 2.30."]}, "run_times": {"this_property": ["r²SCAN relaxation in a fixed cell, 7 runs (20 atoms, 392 k-points, spin-polarised): from 72 s (3 steps) to 1.9 min (5 steps) on 16 vCPUs (AMD EPYC), summing to 11 min."]}}